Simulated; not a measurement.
{"formula": "Sr3MgZn", "space_group": "Cmcm", "property": "relaxed structure and formation energy", "method": {"name": "r²SCAN", "program": "dft", "known_error": "On alloys and other crystals with few anions or none in our tests, it missed measured formation enthalpies by 0.05 eV per atom and volumes by 1.5% on average. Its competing phases and elements may have used any of our builds. Put on one zero, their energies agreed within 0.13 meV per atom in nine of ten, but about one magnetic run in fifty ended in another state."}, "notes": ["A learned potential took the relaxation's first steps, and DFT finished it. No distortion of lower symmetry was looked for, except any that an order of spins or orbitals brings, so the crystal may be unstable against one.", "The hull is built from a list of measured and predicted phases of these elements, in the same method. Most of those were relaxed by a learned potential and then loosely by DFT, which in a few left the potential's cell as it was.", "The states at the Fermi level are averaged over about 0.1 eV.", "A label such as Sr1 counts that element's sites, in the structure's order.", "The formation energy is relative to fcc Sr (ferromagnetic in r²SCAN, unlike the real metal; the moments lower that metal by about 8 meV per Sr atom), hcp Mg and hcp Zn.", "Our list of phases has no other structure of this formula, so none was compared."], "values": {"formation_energy_eV_per_atom": -0.054, "energy_above_hull_meV_per_atom": 59, "cohesive_energy_eV_per_atom": 1.77, "band_gap_eV": 0.0, "states_at_fermi_level_per_eV_per_atom": 0.8, "unenhanced_sommerfeld_coefficient_mJ_per_K2_per_mol_of_atoms": 1.88, "density_g_per_cm3": 3.12, "volume_Å3_per_atom": 37.51, "magnetic_order": "none", "dimensions_of_bonding": 3, "is_polar": false, "nearest_neighbours_Å": {"Sr–Mg": 3.48, "Sr–Zn": 3.48}, "neighbours": {"Sr1": "2 Zn at 3.49 Å, 2 Mg at 3.49 Å and 9 Sr at 3.99 to 4.39 Å", "Sr2": "4 Mg (2 at 3.52 and 2 at 3.53 Å), 4 Zn (2 at 3.52 and 2 at 3.53 Å) and 6 Sr (1 at 3.98, 1 at 3.99 and 4 at 4.08 Å)", "Sr3": "2 Zn at 3.48 Å, 2 Mg at 3.48 Å and 9 Sr at 3.98 to 4.41 Å", "Mg": "8 Sr at 3.48 to 3.53 Å", "Zn": "8 Sr at 3.48 to 3.53 Å"}, "lowest_mixture_of_other_formulas": [{"formula": "SrZn", "space_group": "Pnma", "share_of_atoms": 0.4, "formation_energy_eV_per_atom": -0.201, "structure_is_from": "the Materials Project"}, {"formula": "SrMg2", "space_group": "P6_3/mmc", "share_of_atoms": 0.3, "formation_energy_eV_per_atom": -0.111, "structure_is_from": "the Materials Project"}, {"formula": "Sr", "share_of_atoms": 0.3}], "energy_above_that_mixture_meV_per_atom": 59}, "structure": {"cell": {"a": 5.765, "b": 22.575, "c": 5.765}, "sites": [["Sr", "4c", 0, 0.0728, 0.25], ["Sr", "4c", 0, 0.2497, 0.25], ["Sr", "4c", 0, 0.4261, 0.25], ["Mg", "4c", 0, 0.8397, 0.25], ["Zn", "4c", 0, 0.6602, 0.25]], "relaxed_in": "r²SCAN", "before_relaxation": {"source": "a calculated one from the Alexandria database", "space_group": "Cmcm", "cell": {"a": 5.77, "b": 22.47, "c": 5.769}, "sites": [["Sr", "4c", 0, 0.0713, 0.25], ["Sr", "4c", 0, 0.2497, 0.25], ["Sr", "4c", 0, 0.4277, 0.25], ["Mg", "4c", 0, 0.8407, 0.25], ["Zn", "4c", 0, 0.6589, 0.25]]}}, "notes_on_the_results": {"notes": ["No moments survive from a start with parallel spins."]}, "run_times": {"relaxation_and_ground_state": ["The learned potential PET-MAD, first guess at the structure, which DFT may not use (10 atoms): 10 s on 4 vCPUs (Intel Xeon).", "r²SCAN single point, 3 runs (10 atoms): from 11 s (100 k-points, light settings) to 23 s (32 k-points, spin-polarised) on 4 vCPUs (AMD EPYC), summing to 54 s.", "r²SCAN relaxation, 2 runs (10 atoms): 7 s (100 k-points, 5 steps) and 13 s (280 k-points, 4 steps) on 16 vCPUs (AMD EPYC).", "r²SCAN single point with band energies (10 atoms, 189 k-points, bands at 134 k-points): 12 s on 16 vCPUs (AMD EPYC).", "Together these used 13 vCPU-minutes."]}}